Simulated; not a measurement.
{"formula": "Cs2TiBr4Cl2", "space_group": "C2/m", "property": "Bader charges", "method": {"name": "r²SCAN+rVV10, with Bader's analysis of the density", "program": "our DFT code", "known_error": "In our tests on over 100 crystals, our DFT code's and VASP's mean charges of an element differed by 0.01 e in the median, and by about 0.3 e at most, in perchlorates, where our DFT code's match a calculation with all the electrons."}, "notes": ["A Bader charge is not an oxidation state: in a salt it's usually smaller, and in an alloy it also counts how the atoms share the space.", "Our own script averages the atoms' charges, and gives any maximum of the density on a bond between two like atoms of a non-metal or metalloid to those atoms.", "The remaining notes are on the crystal's structure and ground state.", "The gap of a halide in r²SCAN+rVV10 is typically 25 to 35% too narrow, by our tests."], "structure": {"cell": {"a": 12.672, "b": 7.37, "c": 6.081, "beta": 89.24}, "sites": [["Cs", "4i", 0.3317, 0, 0.2613], ["Ti", "2a", 0, 0, 0], ["Br", "8j", 0.0823, 0.2428, 0.2342], ["Cl", "4i", 0.1512, 0, 0.7747]], "relaxed_in": "r²SCAN+rVV10", "starting_structure": "a calculated one from the Alexandria database"}, "values": {"mean_charges_e": {"Cs": 0.86, "Ti": 2.01, "Br": -0.61, "Cl": -0.65}, "mean_basin_volumes_Å3": {"Cs": 36.4, "Ti": 8.8, "Br": 35.3, "Cl": 30.7}}, "ground_state": {"method": "r²SCAN+rVV10", "program": "our DFT code", "energy_above_hull_meV_per_atom": 23, "magnetic_order": "none"}, "run_times": {"this_property": ["Our DFT code, r²SCAN+rVV10 single point with Bader charges (9 atoms, 126 k-points): 35 s on 4 vCPUs (Intel Xeon)."]}}